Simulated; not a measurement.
{"formula": "K3NpO4(O2)", "space_group": "P2_1/c", "property": "refractive index and optical absorption", "method": {"name": "r²SCAN by independent particles, moved to HSE06's gap, without excitons, local fields, phonons or spin–orbit coupling", "program": "dft", "known_error": "In our tests on 54 crystals with direct gaps over 1.2 eV, it missed the refractive index measured below the gap by 3% on average, while Abbe numbers were about a quarter too high, and absorption near the edge was often only half the measured."}, "notes": ["The onsets share the error of HSE06's gap. In our three tests on gaps that end in an empty f level, HSE06 without spin–orbit coupling lay 0 to 1.1 eV above the measured optical gap.", "Coordinates of k are in the reciprocal axes of the conventional cell.", "The remaining notes are on the crystal's structure and ground state.", "Where empty 5f levels set the gap, that in r²SCAN can be far narrower than a hybrid functional's, and we haven't tested it against measurement."], "caution": "Some of these results are doubtful; see the notes after them.", "structure": {"cell": {"a": 5.374, "b": 6.542, "c": 10.989, "beta": 118.33}, "sites": [["K", "2a", 0, 0, 0], ["K", "4e", 0.2683, 0.0434, 0.7645], ["Np", "2d", 0.5, 0, 0.5], ["O", "4e", 0.0861, 0.5884, 0.0046], ["O", "4e", 0.2913, 0.0309, 0.3012], ["O", "4e", 0.4731, 0.2162, 0.0194]], "relaxed_in": "r²SCAN", "starting_structure": "a calculated one from the Alexandria database"}, "values": {"refractive_index_at_long_wavelengths": 1.85, "electronic_permittivity": 3.41, "refractive_index_at_589_nm": 1.94, "refractive_index_at_589_nm_by_polarisation": {"along b": 1.89, "nearly perpendicular to the ab plane": 1.9, "at 3° from a": 2.03}, "birefringence_at_long_wavelengths": 0.016, "birefringence_at_589_nm": 0.146, "abbe_number": null, "onset_of_direct_absorption_at_1_per_μm_eV": 2.58, "onset_above_band_gap_eV": 0.12, "onset_of_direct_absorption_at_10_per_μm_eV": 2.62, "direct_absorption_at_589_nm_per_μm": 0, "efficiency_of_an_ideal_solar_cell_0.5_μm_thick_by_direct_absorption_percent": 6.6}, "ground_state": {"method": "r²SCAN", "program": "dft", "energy_above_hull_meV_per_atom": 40, "magnetic_order": "none"}, "notes_on_the_results": {"notes": ["Every transition is moved up by 1.59 eV, which makes the least direct gap 2.52 eV, as in HSE06. The band gap in HSE06 is 2.46 eV, and without phonons nothing is absorbed between the two.", "The transition across r²SCAN's least direct gap, at the zone-boundary point k = (0.5, 0.5, −0.5), is forbidden or nearly so: its Kane energy 2|p|²/m is under 0.01 eV. No transition at that point up to 3.0 eV higher has a mean Kane energy of 1 eV.", "Some polarisation reaches 1 per μm at 2.58 eV, but from 2.84 to 3.24 eV none does, and only at 3.32 eV do they all. The first polarisation lies along a and the last along b, 90° apart. In between, the strongest absorption falls back to 0.21 per μm, at 3.16 eV.", "Up to 10 eV, the mean ε₂, smoothed by 0.1 eV, has 6 peaks, of which the lowest in energy and the most prominent are 1.2 at 2.7 eV, 4.0 at 4.6 eV, 2.8 at 7.4 eV and 4.7 at 8.6 eV.", "The mean index rises by 0.2681 from 656 to 486 nm, for an Abbe number of 3.5, which doesn't count, since the crystal absorbs at or near those wavelengths.", "Sunlight (AM1.5G) offers 6.6 mA/cm² above the band gap of 2.46 eV, of which a film 500 nm thick on a mirror, with no reflection at its front, absorbs 3.4 by direct transitions. With only the radiative loss of a perfect absorber with that gap, a film's efficiency would be 6.6%. That is as uncertain as the absorption near the edge.", "The shift exceeds the gap that it corrects, so the strength of the absorption near the edge is uncertain. Local fields, which are strong in a molecule or a molecular ion, would lower the index most along its bonds, and can halve the birefringence. With an empty 5f shell, the real absorption can begin far under HSE06's gap. UO₃'s begins about 1 eV under it (Wei et al., Chem. Sci. 16, 6744, 2025), and uranyl salts absorb from 2.5 eV (Skrodzki et al., Sci. Rep. 8, 11629, 2018), though our HSE06 gives UO₂F₂ a gap of 5.0 eV. If p, d or f levels of Np form a band edge, spin–orbit coupling mixes them, which can brighten a weak or forbidden transition, though not one that parity forbids, and can shrink the spread between polarisations. r²SCAN misplaces the f levels of Np, so the transitions from or to them are unreliable.", "Spin–orbit coupling, which is left out, narrows the least direct gap by 0.15 eV, and may move the onsets by as much.", "A weaker band lies below the main absorption, and the onset at 1 per μm may be either's."]}, "run_times": {"this_property": ["HSE06 single point with band energies (20 atoms, 48 k-points, bands at 6 k-points): 2.9 min on 16 vCPUs (AMD EPYC).", "r²SCAN single point with independent-particle optics, 2 runs (20 atoms, 96 k-points): 27 s (1 k-point for the optics, 51 empty bands) and 6.2 min (93 empty bands, k·p interpolation between the k-points) on 16 vCPUs (Intel Xeon).", "Together these used 2.5 vCPU-hours."]}}